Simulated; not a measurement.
{"series": "Capture at the levels of La_Hf–W_Hf in Hf₀.₅Zr₀.₅O₂ in hafnia's polar orthorhombic form, with Hf and Zr in alternate (001) planes", "what_changes": "the charge", "about": "These values are gathered from the members' own records, and the series may have further members that aren't given here. A pair of members is compared in the methods that have both. The methods disagree on it if two put it in opposite orders, each by more than any stated margin, and it's otherwise too close to tell if one is within that margin. Signs are counted likewise. A percentage is null where the mean size is within the margin. Agreement between methods doesn't show that they're right.", "quantities": [{"quantity": "the level above the valence band, in eV", "methods_and_checks": ["DFT, in supercells of 120 to 224 sites, with the screened hybrid HSE06, r²SCAN with 1/ε∞ of exact exchange (DD-r²SCAN), the middle-range hybrid HISS and plain r²SCAN. Each has its own band edges and its own curves, along the line between the two charges' minima. A small v is a vacancy. HSE06's levels passed their lab check, missing 55 measured ones, mostly in Si, Ge and GaN, by 0.13 eV on average (10% of the gap), while HISS's and r²SCAN's failed it. HSE06's differences within a host missed by 0.14 eV, nearly their own mean size, its only three in oxides were about 0.4 eV too shallow, and no gate oxide or silicon nitride was checked."], "members": [{"member": "(+2/+1)", "note": "Its own record has further notes. It's outside the gap in r²SCAN.", "HSE06": 0.49, "DD-r²SCAN": 0.85, "HISS": 0.9, "r²SCAN": -0.1}, {"member": "(+1/0)", "HSE06": 3.26, "DD-r²SCAN": 3.53, "HISS": 3.62, "r²SCAN": 2.63}, {"member": "(0/-1)", "note": "Its own record has further notes.", "HSE06": 3.75, "DD-r²SCAN": 4.0, "HISS": 4.19, "r²SCAN": 3.06}, {"member": "(-1/-2)", "note": "Its own record has further notes.", "HSE06": 4.75, "DD-r²SCAN": 5.08, "HISS": 5.38, "r²SCAN": 4.03}, {"member": "(-2/-3)", "note": "-3 is never the stable charge.", "HSE06": 5.05, "DD-r²SCAN": 5.48, "HISS": 5.93, "r²SCAN": 4.08}], "agreement": {"margin": 0.03, "all methods": {"on_each_member's_sign": {"agree": 4}, "on_each_pair's_order": {"agree": 10, "disagree": 0}}, "DD-r²SCAN against HSE06": {"on_each_member's_sign": {"agree": 5, "disagree": 0}, "on_each_pair's_order": {"agree": 10, "disagree": 0}, "mean_difference": 0.328, "mean_absolute_difference_as_percent_of_the_mean_size": 9.5, "mean_absolute_difference_in_changes_between_members_as_percent_of_their_mean_size": 4.2}, "HISS against HSE06": {"on_each_member's_sign": {"agree": 5, "disagree": 0}, "on_each_pair's_order": {"agree": 10, "disagree": 0}, "mean_difference": 0.544, "mean_absolute_difference_as_percent_of_the_mean_size": 15.7, "mean_absolute_difference_in_changes_between_members_as_percent_of_their_mean_size": 11.9}, "r²SCAN against HSE06": {"on_each_member's_sign": {"agree": 4}, "on_each_pair's_order": {"agree": 10, "disagree": 0}, "mean_difference": -0.72, "mean_absolute_difference_as_percent_of_the_mean_size": 20.8, "mean_absolute_difference_in_changes_between_members_as_percent_of_their_mean_size": 8.0}}}, {"quantity": "the mean of the two charges' relaxation energies, in eV", "methods_and_checks": ["DFT, in supercells of 120 to 224 sites, with the screened hybrid HSE06, r²SCAN with 1/ε∞ of exact exchange (DD-r²SCAN), the middle-range hybrid HISS and plain r²SCAN. Each has its own band edges and its own curves, along the line between the two charges' minima. A small v is a vacancy. These missed their lab check: 20 in HSE06, mostly in GaN, were too large by 0.17 eV on average (53% of their mean), as an offset and not a factor, though changes within a host were good to 28%."], "members": [{"member": "(+2/+1)", "note": "Its own record has further notes. HSE06's, DD-r²SCAN's, HISS's and r²SCAN's rest on an extended curve.", "HSE06": 1.42, "DD-r²SCAN": 1.41, "HISS": 1.56}, {"member": "(+1/0)", "HSE06": 0.96, "DD-r²SCAN": 0.99, "HISS": 1.05}, {"member": "(0/-1)", "note": "Its own record has further notes.", "HSE06": 0.97, "DD-r²SCAN": 1.01, "HISS": 1.06, "r²SCAN": 0.88}, {"member": "(-1/-2)", "note": "Its own record has further notes. HSE06's and r²SCAN's rest on an extended curve.", "HSE06": 1.33, "DD-r²SCAN": 1.36, "HISS": 1.44, "r²SCAN": 1.2}, {"member": "(-2/-3)", "note": "-3 is never the stable charge. HSE06's, DD-r²SCAN's, HISS's and r²SCAN's rest on an extended curve.", "HSE06": 1.31, "DD-r²SCAN": 1.37, "HISS": 1.43, "r²SCAN": 1.32}]}, {"quantity": "the classical barrier to capturing an electron, in eV, where the level is in the gap and the curves give one under 2.5", "methods_and_checks": ["DFT, in supercells of 120 to 224 sites, with the screened hybrid HSE06, r²SCAN with 1/ε∞ of exact exchange (DD-r²SCAN), the middle-range hybrid HISS and plain r²SCAN. Each has its own band edges and its own curves, along the line between the two charges' minima. A small v is a vacancy. These missed their lab check: half of 16 in HSE06 were 0.12 to 2.3 eV where the measured activation energy is under 0.09, so a high one doesn't show that the real capture is slow."], "members": [{"member": "(+2/+1)", "note": "Its own record has further notes. HSE06's, DD-r²SCAN's and HISS's rest on an extended curve."}, {"member": "(+1/0)", "note": "HSE06's, DD-r²SCAN's, HISS's and r²SCAN's rest on an extended curve."}, {"member": "(0/-1)", "note": "Its own record has further notes.", "r²SCAN": 0.09}, {"member": "(-1/-2)", "note": "Its own record has further notes. HSE06's, DD-r²SCAN's and r²SCAN's rest on an extended curve.", "HSE06": 0.06, "DD-r²SCAN": 0.01, "HISS": 0.03}, {"member": "(-2/-3)", "note": "-3 is never the stable charge. HSE06's, DD-r²SCAN's, HISS's and r²SCAN's rest on an extended curve.", "DD-r²SCAN": 0.07}]}, {"quantity": "the classical barrier to capturing a hole, in eV, where the level is in the gap and the curves give one under 2.5", "methods_and_checks": ["DFT, in supercells of 120 to 224 sites, with the screened hybrid HSE06, r²SCAN with 1/ε∞ of exact exchange (DD-r²SCAN), the middle-range hybrid HISS and plain r²SCAN. Each has its own band edges and its own curves, along the line between the two charges' minima. A small v is a vacancy. These missed their lab check: half of 16 in HSE06 were 0.12 to 2.3 eV where the measured activation energy is under 0.09, so a high one doesn't show that the real capture is slow."], "members": [{"member": "(+2/+1)", "note": "Its own record has further notes. HSE06's, DD-r²SCAN's and HISS's rest on an extended curve.", "DD-r²SCAN": 0.03, "HISS": 0.05}, {"member": "(+1/0)"}, {"member": "(0/-1)", "note": "Its own record has further notes. HSE06's and r²SCAN's rest on an extended curve."}, {"member": "(-1/-2)", "note": "Its own record has further notes. HSE06's is over 2.5."}, {"member": "(-2/-3)", "note": "-3 is never the stable charge. HSE06's is over 2.5."}]}]}